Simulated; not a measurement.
{"formula": "Sr2N", "space_group": "P-3m1", "property": "optical response and colour of a metal", "method": {"name": "r²SCAN+rVV10", "program": "dft", "known_error": "In our tests on 21 metals, its reflectance near 633 nm missed the measured one by 4 percentage points in the median, but by 19 to 28 in copper, TiN and AuAl₂, and in an earlier test by 38 in VN."}, "notes": ["The spectrum is that of independent particles, without local fields or spin–orbit coupling. The free electrons' damping isn't calculated, but taken as 0.1 eV. The transitions between bands are smeared by 0.1 eV, and their lifetimes, which would smooth peaks and dips, are left out.", "A reflectance is a flat surface's at normal incidence, and the colour is that of its mirror reflection in daylight. They and ε are means over polarisations. The film is free-standing and has that mean ε, and the sunlight is AM1.5G. The sphere is far smaller than the wavelength, and a value for a range is a mean over photon energy.", "Local fields would change ε most for light polarised perpendicular to its layers.", "The lowest plasmon is taken as the first energy at which ε₁ rises through zero with an ε₂ under 2, or under 5 if that zero is sharp. The strongest peak of energy loss can lie far higher."], "values": {"unscreened_plasma_energy_of_free_electrons_eV": 2.66, "least_unscreened_plasma_energy_over_polarisations_eV": 1.03, "polarisation_of_plasmon_and_onset": "across c", "lowest_plasmon_eV": 1.3, "interband_onset_eV": 1.57, "width_of_clear_window_above_plasmon_eV": 0.27, "reflectance_percent": {"450 nm": 27, "550 nm": 21, "633 nm": 19, "650 nm": 19}, "permittivity_at_633_nm": {"ε1": 5.6, "ε2": 3.5}, "interband_ε2": {"0.5 eV": 0.0, "0.75 eV": 0.0, "1 eV": 0.0, "1.25 eV": 0.0, "1.5 eV": 0.6, "2 eV": 3.5, "3 eV": 5.6, "5 eV": 2.0}, "colour_CIELAB": {"L*": 53, "a*": 0, "b*": -10, "C*": 10}, "sunlight_absorbed_by_an_opaque_piece_percent": 69, "daylight_through_a_10_nm_film_percent": 63, "width_of_hyperbolic_range_eV": 0.83, "absorption_of_a_small_sphere_in_water_um2_per_um3": {"400 to 700 nm": 12, "700 to 1350 nm": 15}, "mean_interband_ε2_from_800_to_2500_nm": 0.08}, "structure": {"cell": {"a": 3.816, "c": 6.985}, "sites": [["Sr", "2d", "1/3", "2/3", 0.1953], ["N", "1a", 0, 0, 0]], "relaxed_in": "r²SCAN+rVV10", "starting_structure": "a calculated one from the Open Quantum Materials Database"}, "ground_state": {"method": "r²SCAN+rVV10", "program": "dft", "energy_above_hull_meV_per_atom": 0, "magnetic_order": "none"}, "notes_on_the_results": {"notes": ["The free electrons' plasma energy is 2.66 eV (3.2 across c and 1.0 along c). The plasmon is given for light polarised across c, where the crystal conducts best. With the transitions between bands, the lowest plasmon lies at 1.30 eV, where that polarisation's ε₁ rises through zero and ε₂, with the free electrons' part, is 0.46. By axis, the lowest plasmons are: 1.30 eV across c and 0.38 eV along c.", "Up to 8 eV, the mean ε₂ of the transitions between bands has local peaks of 6.1 at 2.6 eV, 6.2 at 3.9 eV and 3.2 at 7.4 eV. For light polarised across c, the ε₂ of the transitions between bands first reaches 1 at 1.57 eV. It stays under 1 from the plasmon up to 1.57 eV, which is a clear window of 0.27 eV.", "At 633 nm, by axis, ε is 3.1 + 2.1i across c and 11 + 6.3i along c. Depending on the polarisation, it reflects 13% across c and 33% along c, a contrast of 20 points.", "Between 0.5 and 5 eV, a small sphere of it in water absorbs with its most prominent peak at 1.06 eV, where its cross-section for each volume is 89 μm² per μm³ and ε is −3.5 + 0.84i for the polarisation that absorbs most. The sphere's plasmon needs ε₁ near −3.5 and a small ε₂.", "From 0.43 eV to 1.26 eV the crystal is hyperbolic: ε₁ is negative for one polarisation and positive for another, and in both larger in size than ε₂. The loss matters least at 0.79 eV, where ε is −11 + 2.0i across c and 5.7 + 0.21i along c. Its lower end is set by the positive ε₁, and just beyond it ε is 1.3 + 1.3i along c. Its upper end is set by the negative ε₁, and just beyond it ε is −0.40 + 0.49i across c."]}, "run_times": {"this_property": ["r²SCAN+rVV10 single point with independent-particle optics (3 atoms, 972 k-points, 48 bands, k·p interpolation between the k-points): 27 s on 4 vCPUs (AMD EPYC)."]}}